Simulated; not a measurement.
{"formula": "NaTl2InCl6", "space_group": "I4/m", "property": "relaxed structure and formation energy", "method": {"name": "r²SCAN+rVV10", "program": "our DFT code"}, "notes": ["A learned potential took the relaxation's first steps, and DFT finished it. No distortion of lower symmetry was looked for, except any that an order of spins or orbitals brings, so the crystal may be unstable against one.", "The values with spin–orbit coupling rest on a further run, with no atom moved. All the others leave it out. In our tests on six compounds, our DFT code and VASP differed by 0.01 eV per atom on average in the coupling's effect on the formation energy.", "The hull is built from a list of measured and predicted phases of these elements, in the same method. Most of those were relaxed by a learned potential and then loosely by DFT, which in a few left the potential's cell as it was.", "Without spin–orbit coupling, which lowers free atoms of Tl, Pb, Bi and Po, the cohesive energy is too high.", "A label such as Cl1 counts that element's sites, in the structure's order.", "The formation energy is relative to bcc Na, hcp Tl, fcc In and Cl₂ molecules.", "Without spin–orbit coupling, the gap in r²SCAN+rVV10 of a halide of Tl or Pb is typically about 10% too narrow."], "structure": {"cell": {"a": 7.118, "c": 10.543}, "sites": [["Na", "2a", 0, 0, 0], ["Tl", "4d", 0, 0.5, 0.25], ["In", "2b", 0, 0, 0.5], ["Cl", "4e", 0, 0, 0.26], ["Cl", "8h", 0.1982, 0.319, 0]], "relaxed_in": "r²SCAN+rVV10", "before_relaxation": {"source": "a calculated one from the Open Quantum Materials Database", "space_group": "I4/m", "cell": {"a": 7.261, "c": 10.643}, "sites": [["Na", "2a", 0, 0, 0], ["Tl", "4d", 0, 0.5, 0.25], ["In", "2b", 0, 0, 0.5], ["Cl", "4e", 0, 0, 0.2608], ["Cl", "8h", 0.2005, 0.3209, 0]]}}, "values": {"formation_energy_eV_per_atom": -1.527, "energy_above_hull_meV_per_atom": 5, "cohesive_energy_eV_per_atom": 3.16, "band_gap_eV": 3.85, "gap_is_direct": false, "least_direct_gap_eV": 4.16, "density_g_per_cm3": 4.72, "volume_Å3_per_atom": 26.71, "magnetic_order": "none", "formation_energy_with_spin_orbit_eV_per_atom": -1.488, "band_gap_with_spin_orbit_eV": 3.85, "least_direct_gap_with_spin_orbit_eV": 4.15, "dimensions_of_bonding": 3, "is_polar": false, "nearest_neighbours_Å": {"In–Cl": 2.5, "Na–Cl": 2.67, "Tl–Cl": 3.26}, "neighbours": {"Na": "6 Cl (4 at 2.67 and 2 at 2.74 Å) [NaCl₆ octahedron]", "Tl": "8 Cl (4 at 3.26 and 4 at 3.56 Å) [4 more Cl at 4.09 Å]", "In": "6 Cl (4 at 2.50 and 2 at 2.53 Å) [InCl₆ octahedron]", "Cl1": "1 In at 2.53 Å, 1 Na at 2.74 Å and 4 Tl at 3.56 Å", "Cl2": "1 In at 2.50 Å, 1 Na at 2.67 Å and 2 Tl at 3.26 Å"}, "lowest_mixture_of_other_formulas": [{"formula": "Tl3InCl6", "space_group": "P4_2/m", "share_of_atoms": 0.667, "formation_energy_eV_per_atom": -1.358, "structure_is_by_analogy": true}, {"formula": "Na3InCl6", "space_group": "P-31c", "share_of_atoms": 0.333, "formation_energy_eV_per_atom": -1.877, "structure_is_from": "the Materials Project"}], "energy_above_that_mixture_meV_per_atom": 4}, "notes_on_the_results": {"notes": ["Through its 6 Cl, Na shares edges with 8 Tl, and corners with 6 In. Through its 8 Cl, Tl shares edges with 4 Na, 6 Tl and 4 In, and corners with 4 Tl. Through its 6 Cl, In shares edges with 8 Tl, and corners with 6 Na.", "The crystal lies 5 meV per atom above another structure of this formula, one from Alexandria in space group P2_1/c. That structure has a formation energy of −1.532 eV per atom and 26.7 Å³ per atom, and is listed with 20 atoms in its primitive cell. On its own mesh of k-points, that structure's gap is 3.6 eV in r²SCAN+rVV10.", "No moments survive from a start with parallel spins.", "The band gap is indirect, from a point near k = (0.03, 0.03, 0.78) to Γ. The least direct gap lies at Γ. Here k is in the reciprocal axes of the conventional cell."], "on_the_method": {"known_error": "On compounds with a large volume per atom in our tests, it missed measured formation enthalpies by 0.06 eV per atom and volumes by 1.7% on average. Its competing phases and elements may have used any of our builds. Put on one zero, their energies agreed within 0.13 meV per atom in nine of ten, but about one magnetic run in fifty ended in another state."}}, "run_times": {"relaxation_and_ground_state": ["The learned potential PET-MAD, first guess at the structure, which DFT may not use (10 atoms): 15 s on 4 vCPUs (AMD EPYC).", "Our DFT code, r²SCAN+rVV10 single point, 2 runs (10 atoms): 7 s (3×3×3 k-mesh) and 27 s (4×4×4 k-mesh, spin-polarised) on 4 vCPUs (Intel Xeon).", "Our DFT code, r²SCAN+rVV10 relaxation, 2 runs (10 atoms): 10 s (4×4×4 k-mesh, 7 steps) and 12 s (144 k-points, 2 steps) on 16 vCPUs (Intel Xeon).", "Our DFT code, r²SCAN+rVV10 single point with band energies (10 atoms, 4×4×4 k-mesh, bands at 53 k-points): 10 s on 16 vCPUs (Intel Xeon).", "Our DFT code, r²SCAN+rVV10 single point with band energies, 2 runs (10 atoms, 4×4×4 k-mesh): 14 s (bands at 5 k-points) and 17 s (bands at 16 k-points) on 4 vCPUs (Intel Xeon).", "Our DFT code, r²SCAN+rVV10+SOC single point with band energies (10 atoms, 3×3×3 k-mesh, bands at 11 k-points): 7 s on 16 vCPUs (Intel Xeon).", "Together these used 16 vCPU-minutes."]}}